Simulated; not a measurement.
{"what": "Modifying a surface, as before an etch: added Cl, on bare Ta(110)", "coverage": "9 Cl atoms in the cell, which is 9.8 per nm², or 3/4 for each (1×1) cell of the unreconstructed face", "series": "The coverage changes, through 1, 3, 4, 6, 9, 12 and 18 in the cell.", "method": "Plane-wave PAW DFT in our DFT code, with a smooth cutoff centred on 570 eV, a shifted 3×4 mesh, a dipole correction, and Gaussian smearing of 0.2 eV, extrapolated to zero. Slabs and gases were relaxed in r²SCAN+rVV10. RPBE and rev-vdW-DF2 are single points on the r²SCAN+rVV10 structures and lattice, and of those only rev-vdW-DF2 has dispersion. The cell keeps the untreated lattice, so a modified layer can be strained. Energies have no zero-point, thermal or spin–orbit terms, and none is a barrier. Each slab's energy had a search for lower electronic states, spin-polarised ones included. Each gas is the lowest of a few shapes, in each functional's own lowest spin, which needn't be the measured ground state.", "starting_surface": "Ta₆₀, over 92.0 Å². The slab was cut from the bulk crystal, with 5 atomic layers. The lowest 2 are held at the bulk's places.", "search": "Basin hopping with short anneals, on the learned potentials PET-MAD-XS and PET-MAD-S (1.6), which have no spin, tried 13,179 structures, with the added atoms on the surface, in its bonds and beneath it. The lowest structures at a lower coverage (repeated at other sites) were also tried here, first on a learned potential. The surface's own atoms could move, but none was added or lost. A structure didn't count if a molecule had come off, if two like added atoms had bonded, if one lay among the held atoms, or if it stood over 6 Å above the starting top. DFT calculated 14 of them and relaxed 3, with PET-MAD-S choosing the optimiser's steps. DFT ranked them without spin, apart from the few that had a search for lower states. The lowest in this cell needn't be the real surface's form, nor one that it can reach.", "known_errors": "This kind's check against measurements passed for structures, and missed for energies and levels. In r²SCAN+rVV10, 25 bond lengths of adatoms on metals, Si and Ge were off by a mean 1.3% (0.03 Å), and the commonest site was right in all 30 layers, though for I on Ni(100) the lowest structure was a rebuilt one, and not the measured overlayer. It overbound H, O, Cl and I on metals by a mean 12% of the bond to the free atom (0.41 eV in 14 cases, against a mark of 8%), and by 28% in the four with a halogen. On those 14, rev-vdW-DF2 erred by 12% and RPBE by 5%. They take the lowest calculated coverage, which can be below the measured one. In r²SCAN+rVV10, eight changes of a work function, ionisation energy or electron affinity were off by a mean 38% (0.51 eV, against a mark of 25%), and 11 of 12 measured signs were right. The largest error was 87% (2.6 eV), for O on diamond, where the search found a rebuilt layer that the real surface needn't have. Against nine measured enthalpies of reactions among main-group gases, the bare electronic energies were off by a mean 2% (0.16 eV) in r²SCAN+rVV10, 8% in RPBE, 5% in rev-vdW-DF2 and 2% in HSE06. Against four of tungsten's fluorides, which also lack spin–orbit coupling, r²SCAN+rVV10 overbound by a mean 7% (0.9 eV). Removal energies haven't been checked against measurements, and aren't etch rates. They can jump by several eV between coverages, with how well the hole heals. Of about 1,600 whose remaining atoms another calculation also reached, a fifth were over 10% lower with the rest in its lowest known form. RPBE's removal energies can be far below the others'. In one test each on Si, TiN and HfO₂, relaxing the slabs in RPBE at its own volume raised them by 1, 5 and 19% (up to 0.65 eV), which closed under a fifth of that difference. A second search, twice as hard and from another seed, ended over 0.05 eV a cell above or below the first in 3 of 78 plain overlayers, and in 33 of 76 rebuilt layers. Those 33 differed by a median 3% of the mean reaction energy (0.04 eV), and four by over 10%. On the same structures and one k-point, VASP differed from our DFT code by a mean 0.7% in both 173 reaction energies (0.01 eV) and 100 removal energies (0.03 eV).", "lowest_structure_in_r²SCAN+rVV10": "The added atoms lie on the surface, and break none of its back bonds.", "reaction_energies_eV (negative is downhill)": [{"reaction": "1/2 Cl₂(g) → Cl(surface)", "mean_from_the_starting_surface": {"r²SCAN+rVV10": -3.4, "RPBE": -2.51, "rev-vdW-DF2": -3.05}, "methods_on_its_sign": "they agree", "mean_from_6_to_9_in_the_cell": {"r²SCAN+rVV10": -2.91, "RPBE": -1.95, "rev-vdW-DF2": -2.6}}, {"reaction": "Cl(g) → Cl(surface)", "mean_from_the_starting_surface": {"r²SCAN+rVV10": -4.71, "RPBE": -3.81, "rev-vdW-DF2": -4.47}, "methods_on_its_sign": "they agree"}, {"reaction": "HCl(g) → Cl(surface) + 1/2 H₂(g)", "mean_from_the_starting_surface": {"r²SCAN+rVV10": -2.44, "RPBE": -1.61, "rev-vdW-DF2": -2.19}, "methods_on_its_sign": "they agree"}], "taking_off_an_atom": {"about": "The energy to take one atom of the surface into the gas, alone or with ligands from within 5 Å. PET-MAD-S ranked up to 12 unlike atoms that have enough within that reach, mostly with only their own and the nearest others, and DFT relaxed what the easiest of those left behind. That had no further search, so each value is an upper bound on its reaction's energy in this cell. A lone atom was taken from a modified site. Bonds and moves are net changes, since a like atom can drop into the hole. Only these products were tried.", "from_this_surface": [{"leaves_as": "Ta(g)", "its_unpaired_electrons_in_r²SCAN+rVV10": 3, "energy_eV": {"r²SCAN+rVV10": 9.05, "RPBE": 7.89, "rev-vdW-DF2": 8.93}, "methods_on_the_sign": "they agree", "bonds_cut": {"Ta–Ta": 6, "Ta–Cl": 2}, "net_bonds_gained_by_the_rest": {"Ta–Cl": 2}, "atoms_tried": 7, "largest_move_of_the_rest_Å": 1.24}, {"leaves_as": "TaCl₃(g)", "its_unpaired_electrons_in_r²SCAN+rVV10": 2, "energy_eV": {"r²SCAN+rVV10": 7.38, "RPBE": 4.32, "rev-vdW-DF2": 6.86}, "methods_on_the_sign": "they agree", "bonds_cut": {"Ta–Ta": 6, "Ta–Cl": 7}, "net_bonds_gained_by_the_rest": {"Ta–Cl": 1}, "its_ligands": "It had 2 of its 3 ligands, and took 1 from other atoms.", "atoms_tried": 8, "largest_move_of_the_rest_Å": 1.25, "with_the_rest_in_its_lowest_known_form": {"about": "Another calculation reached a lower structure of the remaining atoms, by taking Ta off the surface with added Cl (6 in the cell). Getting there from this one may take several hops, which weren't calculated.", "energy_eV": {"r²SCAN+rVV10": 6.86, "RPBE": 3.75, "rev-vdW-DF2": 6.37}}}, {"leaves_as": "TaCl₅(g)", "its_unpaired_electrons_in_r²SCAN+rVV10": 0, "energy_eV": {"r²SCAN+rVV10": 8.7, "RPBE": 4.49, "rev-vdW-DF2": 7.6}, "methods_on_the_sign": "they agree", "bonds_cut": {"Ta–Ta": 6, "Ta–Cl": 13}, "its_ligands": "It had 2 of its 5 ligands, and took 3 from other atoms.", "atoms_tried": 7, "largest_move_of_the_rest_Å": 0.75, "with_the_rest_in_its_lowest_known_form": {"about": "Another calculation reached a lower structure of the remaining atoms, by taking Ta off the surface with added Cl (4 in the cell). Getting there from this one may take several hops, which weren't calculated.", "energy_eV": {"r²SCAN+rVV10": 7.96, "RPBE": 3.76, "rev-vdW-DF2": 6.89}}}], "from_the_starting_surface": [{"leaves_as": "Ta(g)", "its_unpaired_electrons_in_r²SCAN+rVV10": 3, "energy_eV": {"r²SCAN+rVV10": 9.87, "RPBE": 8.85, "rev-vdW-DF2": 9.7}, "methods_on_the_sign": "they agree", "bonds_cut": {"Ta–Ta": 6}, "atoms_tried": 2, "largest_move_of_the_rest_Å": 0.15}]}, "the_modified_layer": {"about": "All in r²SCAN+rVV10, as means over each group. For the surface's own atoms, two numbers are the values before and after the modification. Bonds are judged by distance. A back bond joins two of the starting surface's atoms, other than H and terminal groups, and counts as broken once it's 25% longer or another atom has gone into it. ICOHP (more negative for a stronger covalent bond, and not a bond energy) and the bond order ICOBI come from our DFT code's own, still provisional projection, and compare only between bonds of the same elements. Bader's charges are left out where their basins are in doubt. Löwdin's depend on the projection, and show only trends.", "added_atoms": [{"atoms": "5 Cl, bonded to 3 Ta", "height_over_those_Å": 1.86, "Bader_charge_e": -0.67, "Löwdin_charge_e": -0.17, "Cl–Ta": {"length_Å": 2.567, "range_Å": [2.49, 2.65], "ICOHP_eV": -2.42, "ICOBI": 0.32}}, {"atoms": "4 Cl, bonded to 3 Ta", "height_over_those_Å": 1.87, "Bader_charge_e": -0.67, "Löwdin_charge_e": -0.17, "Cl–Ta": {"length_Å": 2.552, "range_Å": [2.49, 2.6], "ICOHP_eV": -2.5, "ICOBI": 0.34}}], "lowest_and_highest_added_atom_over_the_starting_top_Å": [1.9, 1.98], "mean_distance_to_the_nearest_like_added_atom_Å": {"Cl": 3.06}, "the_surface's_atoms": [{"atoms": "9 Ta, bonded to 2 Cl of the added atoms", "rise_Å": 0.05, "Bader_charge_e": [-0.12, 0.34], "change_of_Löwdin_charge_e": 0.17, "back_bonds_an_atom": {"before": 6.0, "kept": 6.0}, "kept_back_bonds": {"to": "Ta", "length_Å": [2.825, 2.839], "ICOHP_eV": [-2.38, -2.2], "ICOBI": [0.576, 0.519]}}, {"atoms": "3 Ta, bonded to 3 Cl of the added atoms", "rise_Å": 0.15, "Bader_charge_e": [-0.12, 0.51], "change_of_Löwdin_charge_e": 0.23, "back_bonds_an_atom": {"before": 6.0, "kept": 6.0}, "kept_back_bonds": {"to": "Ta", "length_Å": [2.825, 2.89], "ICOHP_eV": [-2.38, -1.99], "ICOBI": [0.576, 0.478]}}], "broken_back_bonds_in_the_cell": 0}, "levels_eV": {"work_function_before_and_after": {"r²SCAN+rVV10": [4.94, 4.0], "RPBE": [4.63, 3.8], "rev-vdW-DF2": [4.93, 4.15]}, "its_change": {"r²SCAN+rVV10": -0.94, "RPBE": -0.83, "rev-vdW-DF2": -0.79}}, "other_structures": {"others_that_r²SCAN+rVV10_relaxed_to_within_0.01_to_0.2_eV_a_cell": 0, "some_with_other_sites_or_bonds (which needn't be the next lowest)": [{"r²SCAN+rVV10_energy_above_this_one_eV_a_cell": 0.21, "added_atoms": "6 Cl bonded to 3 Ta; 2 Cl bonded to 4 Ta; 1 Cl bonded to 2 Ta. Broken bonds of the surface's own: 0."}]}, "structure": {"about": "Relaxed in r²SCAN+rVV10, in Cartesian Å, and without its 36 deepest atoms.", "cell": [[10.924, 0.0, 0.0], [-3.972, 8.427, 0.0], [0.0, 0.0, 29.0]], "added": ["Cl 0.15 3.64 13.18", "Cl 3.06 5.01 13.18", "Cl 6.13 6.17 13.17", "Cl 8.23 2.00 13.17", "Cl -1.33 6.58 13.17", "Cl 1.72 8.03 13.17", "Cl 2.83 1.72 13.10", "Cl -0.07 0.55 13.10", "Cl 5.59 3.21 13.10"], "others": ["Ta 1.97 3.53 11.38", "Ta 4.90 4.91 11.34", "Ta -0.95 2.16 11.34", "Ta 0.01 7.70 11.30", "Ta 7.91 6.24 11.30", "Ta 7.04 0.68 11.30", "Ta 5.46 7.73 11.28", "Ta 7.45 3.51 11.28", "Ta -0.56 4.98 11.22", "Ta 2.47 6.41 11.21", "Ta 1.52 0.67 11.20", "Ta 4.47 2.06 11.20", "Ta 3.46 4.21 8.98", "Ta 0.50 2.82 8.97", "Ta 6.93 8.43 8.97", "Ta 5.97 2.82 8.97", "Ta 6.42 5.62 8.97", "Ta 8.46 1.43 8.97", "Ta -1.51 7.03 8.96", "Ta 5.47 0.02 8.96", "Ta 0.98 5.64 8.95", "Ta 8.93 4.23 8.94", "Ta 3.96 7.04 8.94", "Ta 2.98 1.40 8.94"]}, "run_times": ["r²SCAN+rVV10 relaxation of the starting surface in our DFT code, with other functionals' single points (60 atoms): 2,063 s on 32 vCPUs (Intel Xeon).", "r²SCAN+rVV10 relaxations of a gas in our DFT code, with other functionals' single points, 7 runs (1 to 6 atoms): 29 to 1,002 s each on 8 vCPUs (AMD EPYC, AMD EPYC 9755).", "relaxations with the treatment undone, on the learned potential PET-MAD-S (1.6): 13 s on 32 vCPUs (AMD EPYC 9755).", "r²SCAN+rVV10 relaxations of the surfaces that products leave behind, in our DFT code, with other functionals' single points, 2 runs (59 to 63 atoms): 3,716 to 26,164 s each on 32 vCPUs (Intel Xeon).", "basin hopping on the learned potentials PET-MAD-XS and PET-MAD-S (1.6), 2 runs (69 atoms): 1,042 to 1,054 s each on 16 vCPUs (AMD EPYC, Intel Xeon).", "r²SCAN+rVV10 relaxations of a coverage's candidates in our DFT code, with other functionals' single points (69 atoms): 21,116 s on 32 vCPUs (Intel Xeon).", "relaxations with a learned potential, and not DFT (69 atoms): 1 s on one shared H100."]}